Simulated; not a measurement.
{"series": "Ions by the loss of Cl from HfCpClₙ, in the gas", "what_changes": "the number of Cl ligands, n", "about": "These values are gathered from the members' own records, and the series may have further members that aren't given here. A pair of members is compared in the methods that have both. The methods disagree on it if two put it in opposite orders, each by more than any stated margin, and it's otherwise too close to tell if one is within that margin. Signs are counted likewise. A percentage is null where the mean size is within the margin. Agreement between methods doesn't show that they're right.", "quantities": [{"quantity": "the threshold at 0 K of dissociative attachment, with the electron on what is lost, in eV", "methods_and_checks": ["A threshold is the least energy that an electron has to bring for the parts at rest, with no barrier or resonance calculated, and a negative one means that the step gives out energy. Single points in PySCF, in a triple-zeta basis with diffuse functions (quadruple zeta for CCSD(T)), on ωB97X-D3(BJ) structures, with a shared spin–orbit shift and, unless the value is vertical, zero-point energy. A member may never have been made. Each ion has the lowest form that any start reached. Other isomers weren't searched for, and may lie lower. Thresholds of attachment aren't checked against measurements."], "members": [{"member": "e⁻ + HfCpCl → HfCp + Cl⁻", "note": "The methods disagree on the spin of HfCpCl: the triplet is lower in r²SCAN-D4, by up to 0.03 eV. The relaxed HfCpCl is taken as the singlet in every method. In ωB97M-V, HfCpCl is a mixture of spins (⟨S²⟩ is 0.45, against 0.00 for a pure singlet), and no energy is corrected for that. Its own record has more doubts.", "ωB97M-V": 1.92, "PBE0-D3(BJ)": 1.95, "r²SCAN-D4": 2.01, "B2GP-PLYP-D3(BJ)": 2.01, "CCSD(T)": 1.8}, {"member": "e⁻ + HfCpCl2 → HfCpCl + Cl⁻", "note": "The methods disagree on the spin of HfCpCl: the triplet is lower in r²SCAN-D4, by up to 0.03 eV. The relaxed HfCpCl is taken as the singlet in every method. In ωB97M-V, HfCpCl is a mixture of spins (⟨S²⟩ is 0.45, against 0.00 for a pure singlet), and no energy is corrected for that.", "ωB97M-V": 1.59, "PBE0-D3(BJ)": 1.72, "r²SCAN-D4": 1.8, "B2GP-PLYP-D3(BJ)": 1.78, "CCSD(T)": 1.69}, {"member": "e⁻ + HfCpCl3 → HfCpCl2 + Cl⁻", "ωB97M-V": 1.47, "PBE0-D3(BJ)": 1.47, "r²SCAN-D4": 1.47, "B2GP-PLYP-D3(BJ)": 1.59}], "agreement": {"margin": 0.05, "all methods": {"on_each_member's_sign": {"agree": 3, "disagree": 0}, "on_each_pair's_order": {"agree": 3, "disagree": 0}}, "PBE0-D3(BJ) against ωB97M-V": {"on_each_member's_sign": {"agree": 3, "disagree": 0}, "on_each_pair's_order": {"agree": 3, "disagree": 0}, "mean_difference": 0.0533, "mean_absolute_difference_as_percent_of_the_mean_size": 3.2, "mean_absolute_difference_in_changes_between_members_as_percent_of_their_mean_size": 28.9}, "r²SCAN-D4 against ωB97M-V": {"on_each_member's_sign": {"agree": 3, "disagree": 0}, "on_each_pair's_order": {"agree": 3, "disagree": 0}, "mean_difference": 0.1, "mean_absolute_difference_as_percent_of_the_mean_size": 6.0, "mean_absolute_difference_in_changes_between_members_as_percent_of_their_mean_size": 46.7}, "B2GP-PLYP-D3(BJ) against ωB97M-V": {"on_each_member's_sign": {"agree": 3, "disagree": 0}, "on_each_pair's_order": {"agree": 3, "disagree": 0}, "mean_difference": 0.133, "mean_absolute_difference_as_percent_of_the_mean_size": 8.0, "mean_absolute_difference_in_changes_between_members_as_percent_of_their_mean_size": 22.2}, "CCSD(T) against ωB97M-V": {"on_each_member's_sign": {"agree": 2, "disagree": 0}, "on_each_pair's_order": {"agree": 1, "disagree": 0}, "mean_difference": -0.01, "mean_absolute_difference_as_percent_of_the_mean_size": 6.3, "mean_absolute_difference_in_changes_between_members_as_percent_of_their_mean_size": 66.7}}}, {"quantity": "the threshold at 0 K of dissociative ionisation, in eV", "methods_and_checks": ["A threshold is the least energy that an electron has to bring for the parts at rest, with no barrier or resonance calculated, and a negative one means that the step gives out energy. Single points in PySCF, in a triple-zeta basis with diffuse functions (quadruple zeta for CCSD(T)), on ωB97X-D3(BJ) structures, with a shared spin–orbit shift and, unless the value is vertical, zero-point energy. A member may never have been made. Each ion has the lowest form that any start reached. Other isomers weren't searched for, and may lie lower. The check that follows covers only the members that are marked as within it. On 16 measured thresholds of dissociative ionisation (of halomethanes, three hydrides and three carbonyls), ωB97M-V is off by a mean of 0.25 eV (2.1%), which passes the limit of 3% that was set beforehand, as do its trends."], "members": [{"member": "e⁻ + HfCpCl → HfCp⁺ + Cl + 2 e⁻", "note": "The methods disagree on the spin of HfCpCl: the triplet is lower in r²SCAN-D4, by up to 0.03 eV. The relaxed HfCpCl is taken as the singlet in every method. The methods disagree on the spin of HfCp⁺: the triplet is lower in PBE0-D3(BJ) and r²SCAN-D4, by up to 0.08 eV. The relaxed HfCp⁺ is taken as the singlet in every method. Its own record has more doubts.", "ωB97M-V": 11.48, "PBE0-D3(BJ)": 11.37, "r²SCAN-D4": 11.48, "B2GP-PLYP-D3(BJ)": 11.45, "CCSD(T)": 11.48}, {"member": "e⁻ + HfCpCl2 → HfCpCl⁺ + Cl + 2 e⁻", "ωB97M-V": 11.74, "PBE0-D3(BJ)": 11.67, "r²SCAN-D4": 11.81, "B2GP-PLYP-D3(BJ)": 11.75, "CCSD(T)": 11.77}, {"member": "e⁻ + HfCpCl3 → HfCpCl2⁺ + Cl + 2 e⁻", "ωB97M-V": 11.78, "PBE0-D3(BJ)": 11.73, "r²SCAN-D4": 11.85, "B2GP-PLYP-D3(BJ)": 11.82}], "agreement": {"margin": 0.05, "all methods": {"on_each_member's_sign": {"agree": 3, "disagree": 0}, "on_each_pair's_order": {"agree": 2, "disagree": 0, "too_close_to_tell": 1}}, "PBE0-D3(BJ) against ωB97M-V": {"on_each_member's_sign": {"agree": 3, "disagree": 0}, "on_each_pair's_order": {"agree": 2, "disagree": 0, "too_close_to_tell": 1}, "mean_difference": -0.0767, "mean_absolute_difference_as_percent_of_the_mean_size": 0.7, "mean_absolute_difference_in_changes_between_members_as_percent_of_their_mean_size": 20.0}, "r²SCAN-D4 against ωB97M-V": {"on_each_member's_sign": {"agree": 3, "disagree": 0}, "on_each_pair's_order": {"agree": 2, "disagree": 0, "too_close_to_tell": 1}, "mean_difference": 0.0467, "mean_absolute_difference_as_percent_of_the_mean_size": 0.4, "mean_absolute_difference_in_changes_between_members_as_percent_of_their_mean_size": 23.3}, "B2GP-PLYP-D3(BJ) against ωB97M-V": {"on_each_member's_sign": {"agree": 3, "disagree": 0}, "on_each_pair's_order": {"agree": 2, "disagree": 0, "too_close_to_tell": 1}, "mean_difference": 0.00667, "mean_absolute_difference_as_percent_of_the_mean_size": 0.2, "mean_absolute_difference_in_changes_between_members_as_percent_of_their_mean_size": 23.3}, "CCSD(T) against ωB97M-V": {"on_each_member's_sign": {"agree": 2, "disagree": 0}, "on_each_pair's_order": {"agree": 1, "disagree": 0}, "mean_difference": 0.015, "mean_absolute_difference_as_percent_of_the_mean_size": 0.1, "mean_absolute_difference_in_changes_between_members_as_percent_of_their_mean_size": 11.5}}}, {"quantity": "the threshold at 0 K of dissociative attachment, with the electron on what remains, in eV", "methods_and_checks": ["A threshold is the least energy that an electron has to bring for the parts at rest, with no barrier or resonance calculated, and a negative one means that the step gives out energy. Single points in PySCF, in a triple-zeta basis with diffuse functions (quadruple zeta for CCSD(T)), on ωB97X-D3(BJ) structures, with a shared spin–orbit shift and, unless the value is vertical, zero-point energy. A member may never have been made. Each ion has the lowest form that any start reached. Other isomers weren't searched for, and may lie lower. Thresholds of attachment aren't checked against measurements."], "members": [{"member": "e⁻ + HfCpCl → HfCp⁻ + Cl", "note": "The methods disagree on the spin of HfCpCl: the triplet is lower in r²SCAN-D4, by up to 0.03 eV. The relaxed HfCpCl is taken as the singlet in every method. In ωB97M-V, HfCpCl is a mixture of spins (⟨S²⟩ is 0.45, against 0.00 for a pure singlet), and no energy is corrected for that. Its own record has more doubts.", "ωB97M-V": 5.28, "PBE0-D3(BJ)": 4.98, "r²SCAN-D4": 5.04, "B2GP-PLYP-D3(BJ)": 5.23, "CCSD(T)": 4.93}, {"member": "e⁻ + HfCpCl2 → HfCpCl⁻ + Cl", "ωB97M-V": 4.56, "PBE0-D3(BJ)": 4.62, "r²SCAN-D4": 4.68, "B2GP-PLYP-D3(BJ)": 4.57, "CCSD(T)": 4.42}, {"member": "e⁻ + HfCpCl3 → HfCpCl2⁻ + Cl", "note": "The methods disagree on the spin of HfCpCl2⁻: the triplet is lower in r²SCAN-D4, by up to 0.02 eV. The relaxed HfCpCl2⁻ is taken as the singlet in every method.", "ωB97M-V": 4.33, "PBE0-D3(BJ)": 4.32, "r²SCAN-D4": 4.37, "B2GP-PLYP-D3(BJ)": 4.33}], "agreement": {"margin": 0.05, "all methods": {"on_each_member's_sign": {"agree": 3, "disagree": 0}, "on_each_pair's_order": {"agree": 3, "disagree": 0}}, "PBE0-D3(BJ) against ωB97M-V": {"on_each_member's_sign": {"agree": 3, "disagree": 0}, "on_each_pair's_order": {"agree": 3, "disagree": 0}, "mean_difference": -0.0833, "mean_absolute_difference_as_percent_of_the_mean_size": 2.6, "mean_absolute_difference_in_changes_between_members_as_percent_of_their_mean_size": 37.9}, "r²SCAN-D4 against ωB97M-V": {"on_each_member's_sign": {"agree": 3, "disagree": 0}, "on_each_pair's_order": {"agree": 3, "disagree": 0}, "mean_difference": -0.0267, "mean_absolute_difference_as_percent_of_the_mean_size": 2.8, "mean_absolute_difference_in_changes_between_members_as_percent_of_their_mean_size": 37.9}, "B2GP-PLYP-D3(BJ) against ωB97M-V": {"on_each_member's_sign": {"agree": 3, "disagree": 0}, "on_each_pair's_order": {"agree": 3, "disagree": 0}, "mean_difference": -0.0133, "mean_absolute_difference_as_percent_of_the_mean_size": 0.4, "mean_absolute_difference_in_changes_between_members_as_percent_of_their_mean_size": 6.3}, "CCSD(T) against ωB97M-V": {"on_each_member's_sign": {"agree": 2, "disagree": 0}, "on_each_pair's_order": {"agree": 1, "disagree": 0}, "mean_difference": -0.245, "mean_absolute_difference_as_percent_of_the_mean_size": 5.0, "mean_absolute_difference_in_changes_between_members_as_percent_of_their_mean_size": 29.2}}}]}